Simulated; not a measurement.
{"formula": "BaV2(P2O7)2", "space_group": "P-1", "property": "vacancy", "of": {"defect": "P vacancy", "charge": 0}, "method": {"name": "r²SCAN+U (U = 1 eV on V) supercell, relaxed in a fixed cell", "program": "dft", "known_error": ""}, "notes": ["Only the neutral defect was calculated, though in a crystal with a gap a charged one may cost less.", "An element's sites are numbered in the order in which the structure lists them.", "The remaining notes are on the crystal's structure and ground state.", "In our tests on oxides, the gap in r²SCAN with a U missed measured ones by 0.5 eV on average, and was about as often too wide as too narrow.", "r²SCAN+U can choose the wrong magnetic order, or give one to a crystal that really has none."], "caution": "The crystal's structure or ground state is in some doubt; see the notes after the results.", "structure": {"cell": {"a": 6.158, "b": 6.31, "c": 7.912, "alpha": 96.44, "beta": 101.26, "gamma": 105.72}, "sites": [["Ba", "1a", 0, 0, 0], ["V", "2i", 0.3789, 0.6946, 0.2296], ["P", "2i", 0.1854, 0.47, 0.8096], ["P", "2i", 0.4792, 0.2468, 0.3341], ["O", "2i", 0.0628, 0.6764, 0.2612], ["O", "2i", 0.2176, 0.6462, 0.9674], ["O", "2i", 0.261, 0.601, 0.6589], ["O", "2i", 0.3108, 0.3609, 0.2429], ["O", "2i", 0.3355, 0.3144, 0.8463], ["O", "2i", 0.4327, 0.0233, 0.2175], ["O", "2i", 0.472, 0.2314, 0.521]], "relaxed_in": "r²SCAN+U (U = 1 eV on V)", "starting_structure": "a calculated one from the Materials Project"}, "values": {"formation_energy_with_its_atom_put_in_its_element_eV": null, "element_as": null, "change_of_net_moment_muB": null}, "ground_state": {"method": "r²SCAN+U", "program": "dft", "energy_above_hull_meV_per_atom": 0, "magnetic_order": "ferromagnetic", "kind_of_order_is_decided_in_this_method": false}, "notes_on_the_results": {"notes": ["Its energy isn't settled. It changes the moments of atoms over 5.0 Å away by up to 0.7 μB, so the supercell has left the crystal's magnetic state. It changes how the orbitals are filled over 5.0 Å away, so the supercell has left the crystal's state. In a supercell of 105 atoms that repeats every 10.9 Å, the calculation gave 7.06 eV for the vacancy on P1, against black P (space group Cmce; measured enthalpies usually start from red P or else from white P, which lies higher). That is after 0.02 eV was taken off, by an estimate, for electrons or holes that crowd the bands. The cell's net moment changed by −5.00 μB. A lone vacancy's energy in this crystal may be very different, so nothing here counts as a value. A learned potential (PET-OMat) gave DFT its first guess. 20 further starting structures for DFT had a new bond or two between the vacancy's anions, or one anion moved into the empty site. Those gave no clearly lower form.", "The remaining notes are on the crystal's structure and ground state.", "The magnetic order is undecided, since the lowest states are too close to rank with confidence.", "The gap depends on the order: in r²SCAN+U and on the same k-points, another state, with opposed spins and no net moment, has a gap that is 0.18 eV wider."]}, "run_times": {"this_property": ["The learned potential PET-OMat, relaxations of a supercell with a vacancy (104 atoms, 2 defect positions): 3.0 min on 16 vCPUs (AMD EPYC).", "r²SCAN+U relaxation in a fixed cell, 26 runs (8 k-points, spin-polarised): from 6.6 min (105 atoms, 8 steps) to 37 min (104 atoms, 54 steps) on 16 vCPUs (Intel Xeon), summing to 7.1 h.", "r²SCAN+U single point, 9 runs (spin-polarised): from 11 s (21 atoms, 40 k-points) to 5.3 min (104 atoms, 8 k-points) on 16 vCPUs (Intel Xeon), summing to 31 min.", "Together these used 123 vCPU-hours.", "Its runs, timed or not, include those on the perfect crystal, but not any shared ones behind its element's energy."]}}